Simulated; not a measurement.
{"formula": "Sr4Nb2O9", "space_group": "P6_3/m", "property": "large polarons", "method": {"name": "r²SCAN, by Fröhlich's model and Feynman's solution of it, from the band masses, the Born charges and the vibrations at Γ", "program": "dft", "known_error": "In our tests on six simple semiconductors and halides, the electrons' coupling lay within 20% of the value that follows from measurements in five (listed by Devreese, arXiv:cond-mat/0004497) and was half of it in CuCl (whose measured phonon we took from memory), and holes, edges of d or f bands and compounds of Pb, Bi or Po weren't tested."}, "notes": ["Masses are in electron masses, at the polar phonons' energy from each band edge, and α is the Fröhlich coupling. The model leaves out short-range forces, which can trap a carrier whatever its α.", "The remaining notes are on the crystal's structure and ground state.", "In a wide-gap oxide of Ti, V, Nb, Ta, Mo or W, the gap in r²SCAN is typically 0 to 15% below the measured edge of absorption, by our tests."], "structure": {"cell": {"a": 5.883, "c": 15.692}, "sites": [["Sr", "2a", 0, 0, 0.25], ["Sr", "2b", 0, 0, 0], ["Sr", "4f", "1/3", "2/3", 0.1389], ["Nb", "4f", "1/3", "2/3", 0.6542], ["O", "6h", 0.448, 0.0374, 0.25], ["O", "12i", 0.0826, 0.3501, 0.6032]], "relaxed_in": "r²SCAN", "starting_structure": "a calculated one from the Materials Project"}, "values": {"electron_frohlich_coupling": 6.11, "electron_polaron_binding_meV": null, "electron_polaron_mass_m_e": null, "hole_frohlich_coupling": null, "hole_polaron_binding_meV": null, "hole_polaron_mass_m_e": null, "mean_longitudinal_polar_phonon_meV": 49}, "ground_state": {"method": "r²SCAN", "program": "dft", "energy_above_hull_meV_per_atom": 0, "magnetic_order": "none"}, "notes_on_the_results": {"notes": ["ε∞ is 3.55 and ε₀ is 17.6, and 1/ε∞ − 1/ε₀, as a mean over directions, is 0.225. The longitudinal polar modes that screen most lie between 15 and 97 meV. One mean stands for them only roughly.", "Electrons, at Γ: the conductivity mass is 2.9, and α uses ⟨√m⟩² = 2.3. Summed over the polar modes, α is 6.11, and with a mean phonon of 49 meV the length √(ħ/2mω) is 5.8 Å. The polaron is bound by 334 meV, and its mass is 22. The polaron's binding and mass count as no value, since so strongly coupled a carrier may well trap itself and hop, which a large polaron's model doesn't describe. Another valley at M, 0.11 eV further from the gap, is left out.", "Holes, at M: the conductivity mass is 4.4, and α uses ⟨√m⟩² = 4.3. Summed over the polar modes, α is 8.41, and with a mean phonon of 49 meV the length √(ħ/2mω) is 4.3 Å. The polaron is bound by 506 meV, and its mass is 260. With the band's anisotropy, the coupling adds to the polaron's mass, to first order, as α = 10.49 would in a round band. By direction and band, the masses run from about 1.6 to 11 or more, so one mass stands for them only roughly. The polaron's binding and mass are unsure, since so strongly coupled a carrier may well trap itself and hop, which a large polaron's model doesn't describe. None of these numbers for the holes counts as a value, since in r²SCAN another valley at M, or a flat stretch of the band, lies within 0.05 eV of their edge, and the model leaves that out.", "Each band within 0.12 eV of an edge is calculated out to 0.4 Å⁻¹ from it, and interpolated smoothly between the calculated directions. The conductivity mass is from the carriers' mean squared speed in those bands, by Boltzmann's weights. Their kT is set to two fifths of the phonons' energy, so that a parabolic band's current would be carried at that energy.", "For the coupling and the range of masses, a band is taken as a parabola in each direction, which understates α and the polaron's mass where it flattens further out. Where it doesn't reach the phonons' energy, the parabola is fitted where it comes nearest to that, and is rough. In the coupling, a split-off band counts by its Boltzmann factor at 300 K, or is left out if it's over 0.04 eV away and flat in some direction. A polaron's mass is the conductivity mass times the factor that Feynman's whole solution gives for the ellipsoid that best fits its band.", "The remaining notes are on the crystal's structure and ground state.", "The crystal's relaxation began in space group P-1 with 30 atoms in the primitive cell, and ended within 0.03 Å of the higher symmetry of space group P6_3/m."]}, "run_times": {"this_property": ["r²SCAN DFPT Γ-point phonons, permittivity and Born charges with their ground state (30 atoms, 24 k-points, further k-points of its own for the field's response): 1.9 min on 16 vCPUs (AMD EPYC).", "r²SCAN single point with band energies, 8 runs (30 atoms, 24 k-points): from 13 s (bands at 2 k-points) to 55 s (bands at 189 k-points) on 16 vCPUs (AMD EPYC), summing to 3.6 min.", "Together these used 88 vCPU-minutes."]}}